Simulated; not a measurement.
{"formula": "Bi(HSeO3)(SeO3)", "space_group": "Cc", "property": "point defect", "of": {"defect": "interstitial Bi"}, "method": {"name": "r²SCAN+rVV10 supercell at one k-point, searched from several starting structures in PBEsol, corrected for its size, and set against HSE06's band edges", "program": "VASP 6.6.1, with our DFT code for the band edges and the permittivity, and pydefect 0.10.1 for the correction", "known_error": "This sort of defect wasn't checked systematically, but donors' levels deeper than 0.1 eV were 0.4 eV from measured ones on average, and anion vacancies' 0.6 eV; formation energies were 0.5 eV off for Schottky and Frenkel pairs, nearly all in halides, and a like calculation of neutral oxygen vacancies was 0.8 eV off."}, "notes": ["Charges from +3 to −3 were calculated, in a supercell of 120 atoms whose images lie 11.0 Å apart. There, at one k-point, VASP relaxed 23 defect structures with PBEsol, and then, with r²SCAN+rVV10, the best at each charge that the defect held. A relaxation stops, often at its first step in the second functional, once it is predicted to gain under 4 meV more in the first or 8 meV in the second, and that gain is counted. One that runs out of steps may have up to 50 meV left. The size correction (after Kumagai and Oba) uses a static permittivity of 8.6 to 18.9 by axis.", "Each charge's spin was chosen in PBEsol, at a k-point that splits degenerate levels, so a higher one may be the true one. Only a few of its possible places were calculated, so a lower one may have been missed. Only the nearest neighbours are listed, so longer bonds may be left out.", "The remaining notes are on the crystal's structure and ground state.", "Without spin–orbit coupling, a wide gap in r²SCAN+rVV10 of an oxide of Bi is typically within about 10% of the measured edge of absorption.", "With spin–orbit coupling a gap in r²SCAN+rVV10 is usually too narrow, so it needn't be nearer the real one than the gap without."], "caution": "Some of these results are doubtful; see the notes after them.", "structure": {"cell": {"a": 5.483, "b": 7.547, "c": 13.939, "beta": 89.24}, "sites": [["Bi", "4a", 0, 0.1936, 0], ["H", "4a", -0.0843, 0.1082, 0.7994], ["Se", "4a", 0.456, 0.0667, 0.1404], ["Se", "4a", 0.478, 0.3081, 0.822], ["O", "4a", 0.2599, 0.2468, 0.3576], ["O", "4a", 0.2215, 0.3257, 0.6235], ["O", "4a", 0.3267, 0.3543, 0.9256], ["O", "4a", 0.2435, 0.2313, 0.1299], ["O", "4a", 0.4093, -0.0261, 0.0276], ["O", "4a", 0.5592, 0.5278, 0.789]], "relaxed_in": "r²SCAN+rVV10", "starting_structure": "a calculated one from the Materials Project"}, "values": {"stable_charges": null, "transition_levels": null, "formation_energy_with_fermi_level_at_valence_band_top_eV": null, "formation_energy_with_fermi_level_in_mid_gap_eV": null}, "ground_state": {"method": "r²SCAN+rVV10", "program": "our DFT code", "energy_above_hull_meV_per_atom": 27, "magnetic_order": "none"}, "notes_on_the_results": {"notes": ["The band edges are HSE06's, by our DFT code, 4.9 eV apart. Aligned by the mean electrostatic potential, HSE06's valence-band top lies 0.50 eV below r²SCAN+rVV10's, and its conduction-band bottom 0.38 eV above r²SCAN+rVV10's, whose gap is 4.00 eV with the supercell's settings. These values leave out spin–orbit coupling, which narrows the ground state's gap by 0.75 eV. Unless it is said below, a deep level stays put while those edges move, so its depth changes by that edge's shift.", "The defect's levels aren't settled, since at a charge of +3 and +2 a run didn't finish or didn't settle.", "The study goes on without counting those runs of the defect, so none of the numbers below is settled. As the Fermi level rises through the gap, the defect's charge goes from +3 to +1, then −1, then −3. (+3/+1) lies 2.29 eV above the valence-band top and 2.59 eV below the conduction-band bottom. It takes more than one electron at once (negative U), and there the charge +2 lies 0.24 eV higher. (+1/−1) lies 2.78 eV above the valence-band top and 2.10 eV below the conduction-band bottom. It takes more than one electron at once (negative U), and there the charge 0 lies 0.51 eV higher. (−1/−3) lies 3.35 eV above the valence-band top and 1.53 eV below the conduction-band bottom. It takes more than one electron at once (negative U), and there the charge −2 lies 0.21 eV higher.", "At a charge of +3, it has 7 O at 2.27 to 2.77 Å, and one Bi atom has moved 1.3 Å away from it. At a charge of +1, it has 5 O at 2.31 to 2.77 Å, and one Bi atom has moved 1.3 Å away from it. At a charge of −1, it has 2 O at 2.11 to 2.52 Å, and one Se atom has moved 1.3 Å off its site. At a charge of −3, it has 3 O at 2.40 to 2.81 Å, 1 H at 2.68 Å and 1 Se at 2.81 Å, and 3 O atoms have moved 1.3 to 1.8 Å away from it.", "Formation energy, not settled: 4.88 eV with the Fermi level in mid-gap (−2.14 eV at the valence-band top and 0.07 eV at the conduction-band bottom), under the conditions of growth that favour the defect most, with a chemical potential, counted from the element at 0 K, of −2.55 eV for Bi, in equilibrium with elemental Se, solid Bi₂(SeO₃)₃ from the Materials Project and solid Bi(HSeO₃)(SeO₃)·2H₂O (structure by analogy). Under the conditions that favour it least, it costs 0.15 eV more. Where the energy is below zero, the defect would form until it had moved the Fermi level. These energies put the crystal 27 meV per atom above its competing phases, which is within the functional's error, so the chemical potentials are those at which those phases coexist.", "At a charge of +2 the defect can capture a hole from the valence-band top, which frees 2.53 eV. Its luminescence isn't settled, since its levels aren't, so these numbers are only for information. The atoms then move, by 12.7 amu^½ Å in mass-weighted distance, and give 1.82 eV to phonons, so the emission peaks at 0.70 eV. Of that relaxation, 0.38 eV is the correction for the cell's size, mostly for the ions' polarisation beyond it. The motion and its forces are only those within the cell. By the forces that set off that motion, the phonons' mean energy is 34 meV, and so the Huang–Rhys factor is 53. That makes the band 0.59 eV wide at half its height in the cold, and 0.77 eV at 300 K. The two states' parabolas cross 0.07 eV up, which is the classical barrier to capture without light. Any error in HSE06's gap passes into these energies. This capture is at the level (+3/+2), 2.53 eV above the valence-band top and 2.35 eV below the conduction-band bottom. That isn't among the levels above, since the state at a charge of +2 misses being stable by 0.24 eV where it comes nearest. In that state, with one unpaired electron and 70% of the atoms' spin on two Bi, it has 5 O at 2.30 to 2.72 Å, and one Bi atom has moved 1.4 Å away from it.", "At a charge of +3 and +2 at least one starting structure didn't settle, or rearranged the whole cell, and is left out.", "The remaining notes are on the crystal's structure and ground state.", "The crystal's relaxation moved far from the starting structure."]}, "run_times": {"this_property": ["Our DFT code, r²SCAN single point (20 atoms, 30 k-points): 12 s on 4 vCPUs (Intel Xeon).", "Our DFT code, r²SCAN single point (20 atoms, 144 k-points): 11 s on 16 vCPUs (Intel Xeon).", "Our DFT code, r²SCAN single point with band energies, 2 runs (20 atoms, 30 k-points): 17 s (bands at 45 k-points) and 68 s (bands at 79 k-points) on 16 vCPUs (Intel Xeon).", "Our DFT code, r²SCAN single point with band energies, 2 runs (20 atoms): 22 s (30 k-points, bands at 15 k-points) and 26 s (72 k-points, bands at 4 k-points) on 4 vCPUs (Intel Xeon).", "Our DFT code, HSE06 single point with band energies (20 atoms, 30 k-points, bands at 4 k-points): 14 min on 16 vCPUs (Intel Xeon).", "Our DFT code, r²SCAN DFPT Γ-point phonons, permittivity and Born charges with their ground state (20 atoms, 30 k-points, 144-point k-mesh for the field's response in a reduced basis): 16 min on 16 vCPUs (Intel Xeon).", "pydefect, finite-size charge corrections, 28 runs: 2 to 4 s each on 4 vCPUs (Intel Xeon), summing to 72 s.", "Its runs, timed or not, include those on the perfect crystal, and any on an element, but not those behind its hull of competing phases."]}}